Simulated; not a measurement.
{"formula": "LaRu2B6", "space_group": "Immm", "property": "Bader charges", "method": {"name": "r²SCAN, with Bader's analysis of the density", "program": "our DFT code", "known_error": "In our tests on over 100 crystals, our DFT code's and VASP's mean charges of an element differed by 0.01 e in the median, and by about 0.3 e at most, in perchlorates, where our DFT code's match a calculation with all the electrons."}, "notes": ["Sites are numbered by element in the order of the structure's list, and are given only where an element's atoms differ by 0.05 e or more.", "A Bader charge is not an oxidation state: in a salt it's usually smaller, and in an alloy it also counts how the atoms share the space.", "Our own script averages the atoms' charges, and gives any maximum of the density on a bond between two like atoms of a non-metal or metalloid to those atoms.", "Electrons between the atoms, as in an electride, count as an atom's unless the density has a maximum there."], "values": {"mean_charges_e": {"La": 1.59, "Ru": 0.06, "B": -0.28}, "charges_of_unlike_sites_e": {"B1": -0.34, "B2": -0.26}, "mean_basin_volumes_Å3": {"La": 17.8, "Ru": 13.6, "B": 8.0}}, "structure": {"cell": {"a": 3.323, "b": 6.56, "c": 8.519}, "sites": [["La", "2a", 0, 0, 0], ["Ru", "4j", 0.5, 0, 0.3399], ["B", "4h", 0, 0.1418, 0.5], ["B", "8l", 0, 0.2357, 0.3071]], "relaxed_in": "r²SCAN", "starting_structure": "a calculated one from the Alexandria database"}, "ground_state": {"method": "r²SCAN", "program": "our DFT code", "energy_above_hull_meV_per_atom": 108, "magnetic_order": "none"}, "run_times": {"this_property": ["Our DFT code, r²SCAN single point with Bader charges (9 atoms, 1,152 k-points): 42 s on 4 vCPUs (Intel Xeon)."]}}